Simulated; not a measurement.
{"formula": "Ba2Pd4ZnSb3", "space_group": "P-4m2", "property": "plasma frequency and Fermi velocity", "method": {"name": "r²SCAN", "program": "The DFT code and BoltzTraP2 26.3.1", "known_error": "In our tests on 28 metals, its plasma frequencies missed the measured ones by 13% in the median and were mostly too high, most of all in the magnets Fe and FeSn, at 1.7 and 2.6 times the measured."}, "notes": ["BoltzTraP2 interpolated the bands from 228 irreducible k-points. The sums over the Fermi surface are at 300 K, without spin–orbit coupling. The plasma frequency is Drude's, unscreened. All electrons are taken to have one mean free path λ, which isn't calculated. Correlations that make electrons heavier are left out."], "structure": {"cell": {"a": 4.716, "c": 10.616}, "sites": [["Ba", "2g", 0, 0.5, 0.2491], ["Pd", "1a", 0, 0, 0], ["Pd", "1b", 0.5, 0.5, 0], ["Pd", "2g", 0, 0.5, 0.6153], ["Zn", "1c", 0.5, 0.5, 0.5], ["Sb", "1d", 0, 0, 0.5], ["Sb", "2g", 0, 0.5, 0.8737]], "relaxed_in": "r²SCAN", "starting_structure": "a calculated one from the Alexandria database"}, "values": {"plasma_frequency_eV": 3.89, "rms_fermi_velocity_1e5_m_per_s": 5.23, "resistivity_times_mean_free_path_1e-16_ohm_m2": 18.7, "lowest_plasma_frequency_eV": 2.75, "highest_plasma_frequency_eV": 4.35, "resistivity_times_mean_free_path_along_best_axis_1e-16_ohm_m2": 14.9, "resistivity_times_mean_free_path_along_worst_axis_1e-16_ohm_m2": 38.8}, "ground_state": {"method": "r²SCAN", "program": "dft", "energy_above_hull_meV_per_atom": 36, "magnetic_order": "none"}, "notes_on_the_results": {"notes": ["The plasma frequency is 4.35 eV in the ab plane and 2.75 along c, with a root mean square of 3.89. On their own k-mesh, these sums have 0.50 states per eV and atom at the Fermi level.", "The resistivity times λ is 14.9 × 10⁻¹⁶ Ω m² in the ab plane and 38.8 along c, with a harmonic mean of 18.7."]}, "run_times": {"this_property": ["r²SCAN single point with band energies (10 atoms, 196 k-points, bands at 40 k-points): 42 s on 4 vCPUs (AMD EPYC).", "r²SCAN single point with band energies, 4 runs (10 atoms, 196 k-points): from 16 s (bands at 228 k-points) to 37 s (bands at 320 k-points) on 16 vCPUs (AMD EPYC), summing to 1.7 min.", "BoltzTraP2, band interpolation and Boltzmann transport, 3 runs (10 atoms): from 5 s (5 bands, 40 irreducible k-points) to 6 s (6 bands, 228 irreducible k-points) on 4 vCPUs (AMD EPYC), summing to 17 s.", "Together these used 32 vCPU-minutes."]}}